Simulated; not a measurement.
{"formula": "CeIr2Si", "space_group": "I4_1/amd", "property": "altermagnetism and spin splitting", "method": {"name": "r²SCAN", "program": "dft", "known_error": "Its classing of a given order agreed with a second analysis for all 137 antiferromagnets in our tests, so it is as sure as the calculated order and structure."}, "notes": ["The values leave out spin–orbit coupling.", "The remaining notes are on the crystal's structure and ground state.", "r²SCAN leaves the 4f electron of trivalent Ce at the Fermi level, which can make an insulator a metal. A partly filled 4f shell has several states in r²SCAN, and a calculation can end in one that is up to 0.1 eV per atom above the lowest.", "r²SCAN can give a metal moments that are too large, or that the real one lacks, and can choose the wrong order."], "caution": "The crystal's structure or ground state is in some doubt; see the notes after the results.", "structure": {"origin_choice": 2, "cell": {"a": 4.064, "c": 35.598}, "sites": [["Ce", "8e", 0, 0.25, 0.0504], ["Ir", "4a", 0, 0.75, 0.125], ["Ir", "4b", 0, 0.25, 0.375], ["Ir", "8e", 0, 0.25, 0.2274], ["Si", "8e", 0, 0.25, 0.1609]], "relaxed_in": "r²SCAN", "starting_structure": "a measured one from the Crystallography Open Database"}, "values": {"is_altermagnet": false, "largest_spin_moment_within_a_sphere_μB": 0.72}, "ground_state": {"method": "r²SCAN", "program": "dft", "energy_above_hull_meV_per_atom": 0, "magnetic_order": "antiferromagnetic", "kind_of_order_is_decided_in_this_method": false}, "notes_on_the_results": {"notes": ["In the calculated order, spins are parallel out to 4.06 Å, and opposed in all of the Ce–Ce pairs at 4.13 Å and in none at 5.75 Å. The real crystal's pattern can be another.", "It isn't an altermagnet, since an inversion takes one spin's atoms to the other's, which makes the two spins' bands the same at every k-point. None of the orders that were searched is one.", "The remaining notes are on the crystal's structure and ground state.", "The magnetic order is undecided, since the lowest states are too close to rank with confidence."]}}